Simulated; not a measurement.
{"material": "PtSe₂ on HfSe₂, parallel", "series": ["One layer on HfSe₂, parallel, on a common lattice: the upper layer changes", "PtSe₂ on one layer, parallel, on a common lattice: the lower layer changes"], "method": "Plane-wave PAW DFT in VASP, with static nuclei and a dipole correction, for a free-standing stack. It's relaxed in r²SCAN+rVV10 at 400 eV and 12×12 k-points, and again in each of rev-vdW-DF2, optB86b-vdW and LDA, on that method's own lattice. The layers are strained to one lattice, at which their tensions cancel, so there is no moiré. HSE06-D3(BJ) gives single points on the r²SCAN+rVV10 structures, at 350 eV and 9×9 k-points. Levels are generalised Kohn–Sham ones, on the mesh and the lines of symmetry, or for HSE06 on its mesh and at the main method's edges and valleys. Spin–orbit coupling is left out unless it's named, and starts with spin were tried in r²SCAN+rVV10. Each layer's type of structure is assumed, and it may never have been made in that form. The whole upper layer is shifted along the cell's long diagonal, and at each shift only its mean place in the plane is held. Each stacking keeps its symmetry, which in the hollows is threefold. Barriers and stresses are read from a Fourier series through those energies and slopes. Real bilayers switch by moving their walls, so the barrier gives no coercive field. The FFT grids are set by hand, so that compared runs share them, and VASP warns wherever one is under its accurate size.", "definitions": "In the eclipsed stacking the facing anions lie over each other, and the hollow ones are a third and two thirds of the cell's long diagonal from it. A stacking's letters are its planes' sites from the bottom, with capitals for the anions and a space between layers. Two layers are parallel if the sites run the same way from the first plane of each to its second. The binding energy is against the layers alone on the same lattice, per area of one interface, and a spacing is between the facing planes of atoms. The potential's step is the electrostatic potential in the vacuum above less that below, and so is positive where the dipole points up. An electron's vacuum level is that much higher below than above. The polarisation is the dipole per area, which is ε₀ times the step. The moved electrons are those that cross the middle of a gap as the layers are put together.", "known_errors": ["Against measurements, r²SCAN+rVV10's mean absolute error, as a share of their mean, is 16% for the steps of BN's and four dichalcogenides' parallel stacks of 2 to 6 layers (chiefly Wang et al., arXiv:2108.07659, and Cao et al., arXiv:2407.20303; 14 values, mostly too low; 18% in changes between like cases, with 13 of 16 the right way; mark met); 2.8% for a BN bilayer's steps up to 1.7 GPa (arXiv:2609.30491; 5 values, mostly too high; 13% in changes between like cases, with 10 of 10 the right way; mark met); 6% for the splittings at K between the layers of WSe₂ (2 values; 36% in changes between like cases, with 1 of 1 the right way; mark met); 7% for bilayers' shear modes (10 values, mostly too low; 29% in changes between like cases, with 4 of 4 the right way; mark met); 6% for their breathing modes (7 values, mostly too low; 48% in changes between like cases, with 5 of 5 the right way; mark met); 51% for a shear wall's width in WS₂ (Weston et al., arXiv:1911.12664, who don't define it; 1 value, too high; mark missed); 0.3% for hexagonal layers' lattice constants, against their bulk crystals' (11 values, mostly too high; 2.2% in changes between like cases, with 53 of 53 the right way; mark met); 1.6% for the distances between layers' middles, against their bulk crystals' (13 values, mostly too high; 3.4% in changes between like cases, with 67 of 67 the right way; mark met). The marks are our own, and were set beforehand.", "Barriers and binding energies weren't checked against measurements. In an early sample of these bilayers, the bridge's energy differs from the RPA's by 6% (40 cases, and 30% at worst) in r²SCAN+rVV10, and by 77% (40 cases, mostly above, and 124% at worst) in HSE06-D3(BJ). Neither the RPA nor HSE06-D3(BJ) has its own spacings, on which that energy depends steeply.", "The LDA has no long-range dispersion. Its binding energies in an early sample of bilayers differ from r²SCAN+rVV10's by 34% (144 cases, mostly below, and 50% at worst).", "In an early sample, Quantum ESPRESSO differs from VASP by 7% (47 cases, mostly below, and at worst −9.9 against +1.9 mV) in the step, and 11% (56 cases, mostly below, and 18% at worst) in the bridge's energy. Each such percentage is the sum of the differences' sizes over the sum of the values'. A later case can differ by more than the sample's worst.", "A Janus layer's own step differs between the codes through Quantum ESPRESSO's potentials, which were made for PBE. In one MoSSe layer its step is 11% under VASP's with PseudoDojo's and 5% over with SG15's, while harder potentials move VASP's by under 2%.", "Band edges and gaps weren't checked against measurements. These methods' gaps, HSE06's included, are usually under a free layer's quasiparticle gap."], "layers_from_the_bottom": [{"layer": "HfSe₂", "structure": "octahedral (T)", "r²SCAN+rVV10": {"own_lattice_constant_A": 3.748, "strain_percent": -0.86, "size_of_its_own_step_V": 0.0}}, {"layer": "PtSe₂", "structure": "octahedral (T)", "r²SCAN+rVV10": {"own_lattice_constant_A": 3.687, "strain_percent": 0.78, "size_of_its_own_step_V": 0.0}}], "symmetry": "The two hollow stackings aren't related by symmetry, so they can differ in energy, and their dipoles needn't be opposite.", "lattice_constant_A": {"r²SCAN+rVV10": 3.716, "rev-vdW-DF2": 3.723, "optB86b-vdW": 3.719, "LDA": 3.676}, "binding_energy_in_the_lower_hollow_meV_per_A2": {"r²SCAN+rVV10": 18.78, "LDA": 15.46}, "stackings": {"first hollow": {"sites": "AbC AbC", "spacing_A": {"r²SCAN+rVV10": 3.037, "rev-vdW-DF2": 2.903, "optB86b-vdW": 2.911, "LDA": 2.724}, "potential's_step_mV": {"r²SCAN+rVV10": -67.2, "rev-vdW-DF2": -82.0, "optB86b-vdW": -71.9, "LDA": -84.5, "HSE06-D3(BJ)": -80.5}, "upward_force_left_on_the_upper_layer_eV_per_A_per_cell": {"HSE06-D3(BJ)": -0.149}, "electrons_moved_up_1e12_per_cm2": {"r²SCAN+rVV10": [2.89]}, "shear_mode_of_rigid_layers_per_cm": {"r²SCAN+rVV10": 15.8, "optB86b-vdW": 17.5, "LDA": 20.7}, "breathing_mode_of_rigid_layers_per_cm": {"r²SCAN+rVV10": 25.4, "rev-vdW-DF2": 27.0, "optB86b-vdW": 26.7, "LDA": 30.7}, "gap_eV": {"r²SCAN+rVV10": 0.78, "rev-vdW-DF2": 0.429, "optB86b-vdW": 0.439, "LDA": 0.224, "HSE06": 1.125}, "valence_and_conduction_edges_against_the_vacuum_above_eV": {"r²SCAN+rVV10": [-5.86, -5.08], "rev-vdW-DF2": [-5.714, -5.285], "optB86b-vdW": [-5.672, -5.233], "LDA": [-5.615, -5.392], "HSE06": [-6.062, -4.938]}, "their_places": {"r²SCAN+rVV10": ["0.24 of the way from Γ to K, with 24% and 76% on the layers from the bottom", "M, with 99% and 1% on the layers from the bottom"], "rev-vdW-DF2 with spin–orbit coupling": ["Γ, with 88% and 12% on the layers from the bottom", "M, with 99% and 1% on the layers from the bottom"], "HSE06": ["0.24 of the way from Γ to K, with 25% and 75% on the layers from the bottom", "M, with 99% and 1% on the layers from the bottom"]}}, "second hollow": {"sites": "AbC BcA", "energy_over_the_first_hollow_meV_per_cell": {"r²SCAN+rVV10": 18.61, "LDA": 45.78, "HSE06-D3(BJ)": 42.84}, "spacing_A": {"r²SCAN+rVV10": 3.201, "rev-vdW-DF2": 3.115, "optB86b-vdW": 3.118, "LDA": 2.992}, "potential's_step_mV": {"r²SCAN+rVV10": -33.3, "rev-vdW-DF2": -35.1, "optB86b-vdW": -30.4, "LDA": -12.4, "HSE06-D3(BJ)": -37.7}, "upward_force_left_on_the_upper_layer_eV_per_A_per_cell": {"HSE06-D3(BJ)": -0.137}, "electrons_moved_up_1e12_per_cm2": {"r²SCAN+rVV10": [1.3]}, "shear_mode_of_rigid_layers_per_cm": {"r²SCAN+rVV10": 11.0, "optB86b-vdW": 10.6, "LDA": 10.4}, "breathing_mode_of_rigid_layers_per_cm": {"r²SCAN+rVV10": 25.6, "rev-vdW-DF2": 26.0, "optB86b-vdW": 26.0, "LDA": 27.5}, "gap_eV": {"r²SCAN+rVV10": 0.813, "rev-vdW-DF2": 0.457, "optB86b-vdW": 0.454, "LDA": 0.302, "HSE06": 1.152}, "valence_and_conduction_edges_against_the_vacuum_above_eV": {"r²SCAN+rVV10": [-5.846, -5.033], "rev-vdW-DF2": [-5.676, -5.219], "optB86b-vdW": [-5.627, -5.173], "LDA": [-5.594, -5.292], "HSE06": [-6.033, -4.881]}, "their_places": {"r²SCAN+rVV10": ["Γ, with 95% and 5% on the layers from the bottom", "M, with 99% and 1% on the layers from the bottom"], "rev-vdW-DF2 with spin–orbit coupling": ["Γ, with 95% and 5% on the layers from the bottom", "M, with 99% and 1% on the layers from the bottom"], "HSE06": ["Γ, with 90% and 10% on the layers from the bottom", "M, with 100% and 0% on the layers from the bottom"]}}, "bridge": {"sites": "midway between the hollows", "energy_over_the_first_hollow_meV_per_cell": {"r²SCAN+rVV10": 26.71, "LDA": 46.22, "HSE06-D3(BJ)": 53.13}, "spacing_A": {"r²SCAN+rVV10": 3.239, "LDA": 2.99}, "potential's_step_mV": {"r²SCAN+rVV10": -21.2, "LDA": 4.0, "HSE06-D3(BJ)": -31.5}, "upward_force_left_on_the_upper_layer_eV_per_A_per_cell": {"HSE06-D3(BJ)": -0.136}}, "eclipsed": {"sites": "AbC CaB", "energy_over_the_first_hollow_meV_per_cell": {"r²SCAN+rVV10": 89.87, "LDA": 106.78, "HSE06-D3(BJ)": 166.47}, "spacing_A": {"r²SCAN+rVV10": 3.757, "rev-vdW-DF2": 3.651, "optB86b-vdW": 3.65, "LDA": 3.556}, "potential's_step_mV": {"r²SCAN+rVV10": 64.9, "rev-vdW-DF2": 75.1, "optB86b-vdW": 78.7, "LDA": 126.8, "HSE06-D3(BJ)": 49.8}, "upward_force_left_on_the_upper_layer_eV_per_A_per_cell": {"HSE06-D3(BJ)": -0.114}}}, "sliding_between_the_hollows": {"change_in_the_step_from_the_first_to_the_second_mV": {"r²SCAN+rVV10": 33.9, "rev-vdW-DF2": 47.0, "optB86b-vdW": 41.6, "LDA": 72.1, "HSE06-D3(BJ)": 42.8}, "half_the_change_in_polarisation_pC_per_m": {"r²SCAN+rVV10": 0.15, "rev-vdW-DF2": 0.208, "optB86b-vdW": 0.184, "LDA": 0.319, "HSE06-D3(BJ)": 0.189}, "methods_agree_on_that_change's_sign": "yes", "methods_agree_on_the_lower_hollow": "yes", "barrier_from_the_lower_hollow_meV_per_cell": {"r²SCAN+rVV10": 27.42, "LDA": 50.19}, "barrier_from_the_lower_hollow_meV_per_A2": {"r²SCAN+rVV10": 2.293, "LDA": 4.287}, "barrier_from_the_higher_hollow_meV_per_cell": {"r²SCAN+rVV10": 8.81, "LDA": 4.4}, "largest_shear_stress_out_of_the_lower_hollow_MPa": {"r²SCAN+rVV10": 492.0, "LDA": 864.0}}, "r²SCAN+rVV10_along_the_long_diagonal": {"shift_from_the_eclipsed_stacking_A": [0.0, 1.073, 2.145, 2.682, 3.218, 3.755, 4.291, 5.364], "energy_meV_per_cell": [89.87, 59.48, 0.0, 13.91, 26.71, 24.66, 18.61, 61.07], "spacing_A": [3.757, 3.475, 3.037, 3.134, 3.239, 3.239, 3.201, 3.497], "potential's_step_mV": [64.9, 32.3, -67.2, -40.4, -21.2, -24.9, -33.3, 29.3]}, "r²SCAN+rVV10_structure_in_the_first_hollow": {"cell_A": [[3.2182, -1.858, 0.0], [3.2182, 1.858, 0.0], [0.0, 0.0, 23.0]], "fractional_positions": {"Se": "0.0000 0.0000 0.3086; 0.6667 0.6667 0.4454; 0.0000 0.0000 0.5775; 0.6667 0.6667 0.6914", "Hf": "0.3333 0.3333 0.3770", "Pt": "0.3333 0.3333 0.6342"}}, "run_times": ["r²SCAN+rVV10 relaxation in VASP, 15 runs (3 to 6 atoms): 47 to 726 s each on 8 vCPUs (AMD EPYC, Intel Xeon).", "r²SCAN+rVV10 relaxation in VASP, 6 runs (6 atoms): 389 to 2,029 s each on 16 vCPUs (AMD EPYC, Intel Xeon).", "r²SCAN+rVV10 single point and bands in VASP, 2 runs (6 atoms): 123 to 232 s each on 16 vCPUs (AMD EPYC, Intel Xeon).", "r²SCAN+rVV10 single points in VASP, 2 runs (6 atoms): 650 to 1,201 s each on 8 vCPUs (AMD EPYC).", "rev-vdW-DF2 relaxation in VASP, 19 runs (3 to 6 atoms): 30 to 2,092 s each on 8 vCPUs (AMD EPYC, Intel Xeon).", "rev-vdW-DF2 single point and bands in VASP, 2 runs (6 atoms): 171 to 246 s each on 8 vCPUs (AMD EPYC).", "rev-vdW-DF2 single point and bands with spin–orbit coupling in VASP, 2 runs (6 atoms): 455 to 560 s each on 16 vCPUs (AMD EPYC).", "rev-vdW-DF2 single points in VASP, 2 runs (6 atoms): 453 to 955 s each on 8 vCPUs (AMD EPYC).", "optB86b-vdW relaxation in VASP, 19 runs (3 to 6 atoms): 30 to 2,145 s each on 8 vCPUs (AMD EPYC, Intel Xeon).", "optB86b-vdW single point and bands in VASP, 2 runs (6 atoms): 164 to 347 s each on 8 vCPUs (AMD EPYC, Intel Xeon).", "optB86b-vdW single points in VASP, 2 runs (6 atoms): 806 to 864 s each on 8 vCPUs (AMD EPYC).", "LDA relaxation in VASP, 18 runs (3 to 6 atoms): 15 to 947 s each on 8 vCPUs (AMD EPYC, Intel Xeon).", "LDA single point and bands in VASP, 2 runs (6 atoms): 115 to 128 s each on 8 vCPUs (AMD EPYC, Intel Xeon).", "LDA single points in VASP, 2 runs (6 atoms): 289 to 635 s each on 8 vCPUs (AMD EPYC, Intel Xeon).", "HSE06-D3(BJ) single point in VASP, 4 runs (6 atoms): 774 to 1,498 s each on 32 vCPUs (AMD EPYC, Intel Xeon).", "r²SCAN+rVV10 single points with spin in VASP, 2 runs (6 atoms): 476 to 509 s each on 8 vCPUs (AMD EPYC, Intel Xeon).", "r²SCAN+rVV10 single points of the layers, together and alone, in VASP, 2 runs (6 atoms): 277 to 440 s each on 8 vCPUs (AMD EPYC)."]}